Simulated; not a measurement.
{"formula": "Na6CrP4", "space_group": "P6_3mc", "property": "orbital make-up of the electronic states", "method": {"name": "r²SCAN, with Löwdin's projections of the states", "program": "our DFT code", "known_error": "In our tests on 61 crystals, our DFT code and VASP agreed within 0.05 eV on a centre and 1 point on a share nine times in ten, but another choice of orbitals often changes a share by 10 to 60% of itself, and typically moves a centre by 0.1 eV, or by 0.3 for an early metal's d and 0.7 for a metal's p."}, "notes": ["Our DFT code projects the states on free atoms' orbitals, made orthogonal by Löwdin's method, and our own script averages over energy, so counts and shares are approximate.", "A shell's centre is the mean energy of the middle 80% of its filled states, over all its element's atoms, and its marks are the means around their 10% and 90% points. Its count includes its share of the bonds, so a formally empty shell has one too.", "Energies are from the valence-band top, and states are counted down to −17 eV. A shell may have gaps between its marks, so its centre is a mean and needn't be a level. Weight in a distant band can pull a mark far out, and the centre too.", "The shares of the highest filled and the lowest empty state are means over any states that are degenerate with them. Those within 0.3 eV can differ, since a flatter band nearby can outweigh that state.", "The rest of the states lies in shells that aren't named, such as most elements' outer s, or in no orbital, as between the atoms. Most metals' empty p shells aren't projected on, so their neighbours' counts and shares take in part of that weight.", "The remaining notes are on the crystal's structure and ground state.", "r²SCAN puts the magnetic metals Cr, Fe and Co too low in energy beside many of their compounds, so one that has been made can seem unstable, most of all where that element is among its competing phases."], "values": {"filled_shells": {"Cr 3d": {"electrons_per_atom": 5.2, "centre_eV": -2.42, "lower_mark_eV": null, "upper_mark_eV": -1.8}, "P 3p": {"electrons_per_atom": 4.2, "centre_eV": -1.78, "lower_mark_eV": -3.0, "upper_mark_eV": -0.2}}, "shares_within_0.3_eV_of_the_valence_band_top_percent": {"P 3p": 93, "Cr 3d": 2, "the rest": 5}, "shares_within_0.3_eV_of_the_conduction_band_bottom_percent": {"Cr 3d": 54, "P 3p": 32, "the rest": 14}, "shares_of_the_highest_filled_state_percent": {"P 3p": 97, "the rest": 2}, "shares_of_the_lowest_empty_state_percent": {"Cr 3d": 59, "P 3p": 22, "the rest": 19}}, "structure": {"cell": {"a": 8.973, "c": 7.037}, "sites": [["Na", "6c", 0.1465, 0.8535, 0], ["Na", "6c", 0.4699, 0.5301, 0.3177], ["Cr", "2b", "1/3", "2/3", 0.707], ["P", "2b", "1/3", "2/3", 0.018], ["P", "6c", 0.1988, 0.8012, 0.6081]], "relaxed_in": "r²SCAN", "starting_structure": "a calculated one from the Alexandria database"}, "ground_state": {"method": "r²SCAN", "program": "our DFT code", "energy_above_hull_meV_per_atom": 49, "magnetic_order": "none"}, "notes_on_the_results": {"notes": ["Part of Cr 3d lies far down, among the s bands, which pull its lower mark down to −4.5 eV, so that isn't given as a value.", "The remaining notes are on the crystal's structure and ground state.", "At its size, the gap in r²SCAN is typically 20 to 40% too narrow, by our tests, and can be under half the real one."]}, "run_times": {"this_property": ["Our DFT code, r²SCAN single point with density of states (22 atoms, 4×4×4 k-mesh, 392-point k-mesh for the density of states): 74 s on 16 vCPUs (Intel Xeon)."]}}